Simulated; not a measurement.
{"material": "Cu₉Ga₄", "family": "compounds of solder joints and wire bonds", "design": {"compound": "Cu9Ga4", "pad": "Cu", "solder": "Ga"}, "formula": "Cu9Ga4", "started_from": "a structure of the plain compound from a list of calculated crystals, which a learned potential may have relaxed", "space_group_of_that_start": "P-43m", "method": "r²SCAN, at 0 K, with the cell and atoms relaxed and without spin–orbit coupling", "check_against_measurements": {"summary": "For plain compounds the change of volume passed its check against diffraction, where differences between two missed by 1.6 percentage points (root mean square, 106 crystals), or 2.1 for those of Fe and Co (19). Differences in the heat missed calorimetry's by 11 kJ for each mole of atoms on 44 crystals, and by 9 on 8 of Fe and Co. Young's modulus was compared with measurements on 15, one of them calculated in another structure, while Fe₃Al, tried later, gave no value. The energy above rivals is unchecked.", "properties": {"change of volume": {"bar": "met", "least_change_taken_as_resolved": "2.2 percentage points"}, "heat of reaction": {"bar": "missed, with an error in a change of 11 kJ for each mole of atoms, against a bar of 8 and 27 for predicting no change", "least_change_taken_as_resolved": "11.1 kJ/mol of atoms"}, "Young's modulus": {"bar": "missed, with an error in a ratio of a factor of 1.33, against a bar of 1.22 and 1.58 for predicting no change", "least_change_taken_as_resolved": "34%"}}}, "warnings": "The compound is in the lowest of the ordered structures that were tried, which isn't always the one that is known, and it may form only when hot or under pressure. Most measured compounds of Cu, Ni, Fe and Co give out more heat than is calculated, so a positive heat needn't mean that one doesn't form. The rivals are the elements and a list of binary compounds, calculated in the same way, with no solid solutions or ternary compounds. Phonons aren't tested.", "volume_change_on_forming_from_the_solid_elements_percent": -9.95, "heat_of_formation_kJ_per_mole_of_atoms": -11.35, "energy_above_its_rivals_kJ_per_mole_of_atoms": -7.86, "rivals_lowest_mixture_by_shares_of_the_atoms": {"Cu": 0.538, "CuGa2": 0.462}, "largest_move_of_an_atom_on_relaxing_angstrom": 0.1, "largest_strain_of_the_cells_shape_percent": 0.0, "passes_the_test_of_stability": true, "test_of_stability": "On relaxing, no atom moves by over 0.6 Å and the cell's shape strains by at most 12%. The crystal also lies at most 5 kJ for each mole of atoms above its rivals, or, if the compound without additives already lies above its own rivals, at most 5 kJ more than that.", "volume_cubic_angstrom_per_atom": 12.45, "density_g_per_cm3": 8.729, "structure_before_relaxing": {"cell_angstrom": [[8.7508, 0.0, 0.0], [0.0, 8.7508, 0.0], [0.0, 0.0, 8.7508]], "symbols": ["Ga", "Ga", "Ga", "Ga", "Ga", "Ga", "Ga", "Ga", "Ga", "Ga", "Ga", "Ga", "Ga", "Ga", "Ga", "Ga", "Cu", "Cu", "Cu", "Cu", "Cu", "Cu", "Cu", "Cu", "Cu", "Cu", "Cu", "Cu", "Cu", "Cu", "Cu", "Cu", "Cu", "Cu", "Cu", "Cu", "Cu", "Cu", "Cu", "Cu", "Cu", "Cu", "Cu", "Cu", "Cu", "Cu", "Cu", "Cu", "Cu", "Cu", "Cu", "Cu"], "fractional_positions": [[0.87007, 0.87007, 0.12993], [0.87007, 0.12993, 0.87007], [0.12993, 0.87007, 0.87007], [0.12993, 0.12993, 0.12993], [0.46787, 0.19017, 0.80983], [0.19017, 0.19017, 0.53213], [0.19017, 0.46787, 0.80983], [0.46787, 0.80983, 0.19017], [0.19017, 0.80983, 0.46787], [0.19017, 0.53213, 0.19017], [0.53213, 0.19017, 0.19017], [0.80983, 0.19017, 0.46787], [0.80983, 0.46787, 0.19017], [0.53213, 0.80983, 0.80983], [0.80983, 0.80983, 0.53213], [0.80983, 0.53213, 0.80983], [0.16699, 0.16699, 0.83301], [0.16699, 0.83301, 0.16699], [0.83301, 0.16699, 0.16699], [0.83301, 0.83301, 0.83301], [0.39594, 0.39594, 0.60406], [0.39594, 0.60406, 0.39594], [0.60406, 0.39594, 0.39594], [0.60406, 0.60406, 0.60406], [0.67513, 0.67513, 0.32487], [0.67513, 0.32487, 0.67513], [0.32487, 0.67513, 0.67513], [0.32487, 0.32487, 0.32487], [0.0, 0.0, 0.35518], [0.0, 0.64482, 0.0], [0.64482, 0.0, 0.0], [0.0, 0.0, 0.64482], [0.0, 0.35518, 0.0], [0.35518, 0.0, 0.0], [0.5, 0.5, 0.85349], [0.5, 0.14651, 0.5], [0.14651, 0.5, 0.5], [0.5, 0.5, 0.14651], [0.5, 0.85349, 0.5], [0.85349, 0.5, 0.5], [0.9756, 0.67946, 0.32054], [0.67946, 0.67946, 0.0244], [0.67946, 0.9756, 0.32054], [0.9756, 0.32054, 0.67946], [0.67946, 0.32054, 0.9756], [0.67946, 0.0244, 0.67946], [0.0244, 0.67946, 0.67946], [0.32054, 0.67946, 0.9756], [0.32054, 0.9756, 0.67946], [0.0244, 0.32054, 0.32054], [0.32054, 0.32054, 0.0244], [0.32054, 0.0244, 0.32054]]}, "structure_after_relaxing": {"cell_angstrom": [[8.6508, 0.0, -0.0], [-0.0, 8.6508, 0.0], [0.0, 0.0, 8.6508]], "symbols": ["Ga", "Ga", "Ga", "Ga", "Ga", "Ga", "Ga", "Ga", "Ga", "Ga", "Ga", "Ga", "Ga", "Ga", "Ga", "Ga", "Cu", "Cu", "Cu", "Cu", "Cu", "Cu", "Cu", "Cu", "Cu", "Cu", "Cu", "Cu", "Cu", "Cu", "Cu", "Cu", "Cu", "Cu", "Cu", "Cu", "Cu", "Cu", "Cu", "Cu", "Cu", "Cu", "Cu", "Cu", "Cu", "Cu", "Cu", "Cu", "Cu", "Cu", "Cu", "Cu"], "fractional_positions": [[0.87678, 0.87678, 0.12322], [0.87678, 0.12322, 0.87678], [0.12322, 0.87678, 0.87678], [0.12322, 0.12322, 0.12322], [0.46596, 0.19088, 0.80912], [0.19088, 0.19088, 0.53404], [0.19088, 0.46596, 0.80912], [0.46596, 0.80912, 0.19088], [0.19088, 0.80912, 0.46596], [0.19088, 0.53404, 0.19088], [0.53404, 0.19088, 0.19088], [0.80912, 0.19088, 0.46596], [0.80912, 0.46596, 0.19088], [0.53404, 0.80912, 0.80912], [0.80912, 0.80912, 0.53404], [0.80912, 0.53404, 0.80912], [0.16978, 0.16978, 0.83022], [0.16978, 0.83022, 0.16978], [0.83022, 0.16978, 0.16978], [0.83022, 0.83022, 0.83022], [0.39516, 0.39516, 0.60484], [0.39516, 0.60484, 0.39516], [0.60484, 0.39516, 0.39516], [0.60484, 0.60484, 0.60484], [0.6741, 0.6741, 0.3259], [0.6741, 0.3259, 0.6741], [0.3259, 0.6741, 0.6741], [0.3259, 0.3259, 0.3259], [-0.0, -0.0, 0.35551], [-0.0, 0.64449, 0.0], [0.64449, -0.0, 0.0], [-0.0, -0.0, 0.64449], [-0.0, 0.35551, 0.0], [0.35551, -0.0, 0.0], [0.5, 0.5, 0.85512], [0.5, 0.14488, 0.5], [0.14488, 0.5, 0.5], [0.5, 0.5, 0.14488], [0.5, 0.85512, 0.5], [0.85512, 0.5, 0.5], [0.9707, 0.68263, 0.31737], [0.68263, 0.68263, 0.0293], [0.68263, 0.9707, 0.31737], [0.9707, 0.31737, 0.68263], [0.68263, 0.31737, 0.9707], [0.68263, 0.0293, 0.68263], [0.0293, 0.68263, 0.68263], [0.31737, 0.68263, 0.9707], [0.31737, 0.9707, 0.68263], [0.0293, 0.31737, 0.31737], [0.31737, 0.31737, 0.0293], [0.31737, 0.0293, 0.31737]]}, "hill_moduli_GPa": {"young": 185.1, "bulk": 142.6, "shear": 72.1}, "elastic_constants_in_the_relaxed_structures_axes_GPa": [[237.6, 95.2, 95.2, -0.0, 0.0, -0.0], [95.2, 237.6, 95.2, -0.0, 0.0, -0.0], [95.2, 95.2, 237.6, 0.0, 0.0, -0.0], [-0.0, -0.0, 0.0, 72.7, 0.0, -0.0], [0.0, 0.0, 0.0, 0.0, 72.7, -0.0], [-0.0, -0.0, -0.0, -0.0, -0.0, 72.7]], "elasticity": "Voigt order xx, yy, zz, yz, xz, xy, with engineering shears, from stresses under strains of about 1% with the atoms relaxed. The moduli are Hill's means for random grains.", "run_times": ["r²SCAN relaxation of the cell, 2 runs (52 atoms): 319 to 1,026 s each on 16 vCPUs (AMD EPYC, Intel Xeon).", "r²SCAN relaxation in a strained cell, 3 runs (52 atoms): 1,031 to 3,527 s each on 16 vCPUs (AMD EPYC, Intel Xeon).", "r²SCAN bands in the DFT code (52 atoms): 263 s on 16 vCPUs (Intel Xeon)."]}